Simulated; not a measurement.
{"subject": "Diffusion of one Bi adatom on Rh(111)", "series": ["Adatoms on Rh(111), in which the adatom changes", "Bi adatoms on metals' close-packed faces, in which the substrate's metal changes"], "substrate": "The cell has Rh₆₄ and one adatom, in 10.69 × 10.69 Å at 60°, and is 22.1 Å high. It was cut from the fcc crystal (a = 3.780 Å in PBEsol), with close-packed rows along x, and its lowest 32 atoms are held. The clean slab was relaxed in each semilocal method, also from one random shake, which found nothing lower by over 0.02 eV. No other reconstruction was tried, whatever the real face does.", "method": {"PBEsol": "Plane-wave PAW in the DFT code, with a cutoff of 420 eV (the middle of a smooth one), 3 × 3 k-points centred on Γ, Gaussian smearing of 0.15 eV extrapolated to zero, and a dipole correction. Sites and saddles were run without spin, unless a test of each found a lower magnetic state. Each site and saddle is converged to 0.03 eV/Å on DFT's own forces, and each saddle's DFT curvature along its path is negative or nearly zero, unless a doubt says otherwise. Forces had an SCF tolerance of 1e-6 eV an atom, which is looser than the default. Each energy had the default, and the program's search for lower electronic states. In a magnetic slab that search keeps the order of the slab's moments.", "r²SCAN+rVV10": "Converged in the same way at its own lattice constant (+0.2%), with a cutoff of 450 eV. Its points began at PBEsol's, and it had no search of its own for other sites or paths.", "RPBE": "Converged in the same way at its own lattice constant (+1.9%), with a cutoff of 420 eV. Its points began at PBEsol's, and it had no search of its own for other sites or paths.", "search": "The learned potential PET-MAD-S v1.6.0, corrected to this case's 9 PBEsol points, proposed the structures. From 6 unlike places it found 2 sites and traced 1 path between sites, and 4 exchanges with one surface atom, of which DFT followed the lowest if it came within about 0.6 eV of the hops. Every energy here is DFT's, but which sites a saddle joins, and the stability of each point in other directions, rest on that corrected potential. An exchange that DFT didn't follow can still end far below the adatom's lowest site.", "left_out": "The energies have no zero-point or thermal part, and no spin–orbit coupling. The cell is neutral, and the surface has no defects but those named."}, "known_errors": ["Against 87 measured barriers on flat faces, mostly of metals, r²SCAN+rVV10's median error is 26% (0.08 eV), more often too high than too low, which misses our mark of 20%. Between cases that share an adatom or a substrate and differ by over 0.1 eV, it has the right order in 169 of 186 pairs, with a mean error of 47% of the mean difference. The measurements have errors too, and those of different laboratories sometimes differ severalfold. On the 67 that all three have, the median errors are 25% in r²SCAN+rVV10, 26% in PBEsol and 19% in RPBE.", "Against 26 measured adsorption energies of metal atoms, nearly all on metals, r²SCAN+rVV10's median error is 26% (0.53 eV; always guessing the measured median gives 15%), and it binds too strongly in 21. That misses our mark of 10%.", "A harder search from other starts, begun on another potential, was made for 24 random cases of this sort. It changed none of 31 barriers by over 0.03 eV, and 2 more had a value in only one of the searches. Rearranged structures are only met by chance, and it met one over 0.1 eV below the usual search's lowest in 1 of those cases. In one its lowest site was 1.6 eV (20%) higher.", "In 15 random cases on flat metals, two more layers with a finer k-mesh and more vacuum changed barriers by a mean of 0.01 eV (2% of their mean size) and at most 0.03 eV, and adsorption energies by a mean of 0.04 eV (1% or less of their mean size) and at most 0.14 eV. In 1 case the larger cell gave no barrier. In one more the two cells' lowest sites were unlike structures, 2.8 eV apart.", "In 11 random cases on flat metals, a wider cell changed barriers by a mean of 0.01 eV (3% of their mean size) and at most 0.07 eV, and adsorption energies by a mean of 0.04 eV (1% of their mean size) and at most 0.11 eV. In one more the two cells' lowest sites were unlike structures, 1.1 eV apart."], "meanings": "An adsorption energy is from the clean slab and the free atom, and is negative where the atom binds. A barrier for hopping is the highest saddle on the lowest route that was found from the adatom's lowest site to a copy of it, less that site's energy. A structure counts as rearranged, and not as a site, if an atom of the slab has left its place, or if the adatom lies over 2 Å below where it would touch the slab from above (by covalent radii).", "doubts": ["Some of these results are doubtful; see the notes after them."], "energies_eV": {"barrier for hopping, in the easiest direction": {"PBEsol": 0.167, "r²SCAN+rVV10": 0.178, "RPBE": 0.158}, "adsorption energy": {"PBEsol": -4.648, "r²SCAN+rVV10": -4.335, "RPBE": -3.63}}, "agreement_between_methods": ["The barrier for hopping spans 0.020 eV among these 3 methods, or 12% of their mean size.", "The adsorption energy spans 1.018 eV among these 3 methods, or 24% of their mean size.", "They agree on the sign of each energy that more than one of them gives."], "rates_per_second": {"about": "At 25, 100, 250 and 400 °C, for crossing one copy of that saddle from the site that its barrier counts from, by transition-state theory with no tunnelling or recrossing. Every method takes PBEsol's prefactors, which treat the adatom alone, on a held slab, as a quantum harmonic oscillator. The prefactors haven't been checked against measurements, and an error of 0.1 eV in a barrier changes a rate 49-fold at 25 °C and 5.6-fold at 400 °C.", "hopping, in the easiest direction": {"prefactor": "1.3e12, 1.3e12, 1.3e12, 1.3e12 (from vibrations of 1.7, 1.7 and 4.1 THz at the site, and 2.3 and 4.1 THz across the saddle)", "note": "The barrier is under 3 kT from 400 °C in PBEsol and RPBE. The motion is then no longer by separate hops, and the rate is only a scale.", "PBEsol": "2.0e9, 7.3e9, 3.2e10, 7.4e10", "r²SCAN+rVV10": "1.3e9, 5.2e9, 2.5e10, 6.1e10", "RPBE": "2.8e9, 9.7e9, 4.0e10, 8.6e10", "fastest_over_slowest": "2.2, 1.9, 1.6, 1.4"}}, "routes_in_PBEsol": {"barrier for hopping, in the easiest direction": "Routes of this height span the whole plane. On the corrected potential one of them has 2 moves, of 1.5 and 1.5 Å, and advances by (-2.7, 0.0) Å."}, "sites_and_saddles_in_PBEsol": {"lowest site": {"place": "an fcc hollow (above no atom of the second layer)", "nearest_neighbours_A": "3 Rh at 2.65", "height_over_the_clean_slab's_outermost_atom_A": 2.17, "most_displaced_atom_of_the_slab": "Rh, by 0.06 Å", "adatom's_Bader_charge_e": 0.48, "adatom's_Hirshfeld_moment_muB": 0.0, "change_in_the_work_function_eV": -0.48, "atoms_around_the_adatom_A": "Bi 0.00 0.00 0.00; Rh -1.37 -0.79 -2.13; Rh 1.37 -0.79 -2.13; Rh 0.00 1.58 -2.13; Rh -2.69 1.55 -2.15; Rh 0.00 -3.11 -2.15; Rh 2.69 1.55 -2.15"}, "saddle of the hop": {"energy_over_the_lowest_site_eV": 0.167, "place": "a bridge", "nearest_neighbours_A": "2 Rh at 2.59", "height_over_the_clean_slab's_outermost_atom_A": 2.16, "most_displaced_atom_of_the_slab": "Rh, by 0.08 Å", "adatom's_Bader_charge_e": 0.47, "adatom's_Hirshfeld_moment_muB": 0.0, "change_in_the_work_function_eV": -0.49, "adatom's_rough_share_of_the_motion_along_the_path": 0.93, "atoms_around_the_adatom_A": "Bi 0.00 0.00 0.00; Rh 0.71 1.23 -2.16; Rh -0.71 -1.23 -2.16; Rh 1.98 -1.15 -2.09; Rh -2.01 1.16 -2.08; Rh 3.36 1.17 -2.15; Rh 0.66 -3.49 -2.15; Rh -0.68 3.50 -2.16; Rh -3.37 -1.16 -2.16"}, "other site 1": {"energy_over_the_lowest_site_eV": 0.002, "place": "an hcp hollow (above an atom of the second layer)", "nearest_neighbours_A": "3 Rh at 2.65", "height_over_the_clean_slab's_outermost_atom_A": 2.15, "most_displaced_atom_of_the_slab": "Rh, by 0.07 Å", "adatom's_Bader_charge_e": 0.48, "adatom's_Hirshfeld_moment_muB": 0.0, "change_in_the_work_function_eV": -0.48, "atoms_around_the_adatom_A": "Bi 0.00 0.00 0.00; Rh 1.39 0.80 -2.11; Rh 0.00 -1.60 -2.11; Rh -1.39 0.80 -2.11; Rh 2.69 -1.55 -2.15; Rh -2.69 -1.55 -2.15; Rh 0.00 3.10 -2.15"}}, "clean_surface": {"work_function_eV": {"PBEsol": 5.29, "r²SCAN+rVV10": 5.21, "RPBE": 4.95}, "top_layer's_d_band_centre_from_the_Fermi_level_eV": {"PBEsol": {"Rh": -1.87}}, "largest_Hirshfeld_moment_of_an_atom_muB": {"PBEsol": 0.0, "r²SCAN+rVV10": 0.5, "RPBE": 0.0}}, "free_atom": {"moment_muB": {"PBEsol": 3.0, "r²SCAN+rVV10": 3.0, "RPBE": 3.0}}, "notes_on_the_results": {"doubts": ["The clean slab is magnetic in r²SCAN+rVV10 (up to 0.50 μB on an atom), but not in PBEsol and RPBE. That magnetism may be an error of the functional, which its values then carry."]}, "run_times": ["r²SCAN+rVV10 relaxation of a bulk metal in the DFT code (1 atoms): 9 s on 8 vCPUs (AMD EPYC).", "r²SCAN+rVV10 relaxation of a clean slab (64 atoms): 1,197 s on 16 vCPUs (AMD EPYC).", "PBEsol relaxation of a bulk metal in the DFT code (1 atoms): 8 s on 8 vCPUs (AMD EPYC).", "PBEsol relaxation of a clean slab, 2 runs (64 atoms): 31 to 162 s each on 16 vCPUs (AMD EPYC).", "search for sites and paths on the learned potential PET-MAD-S v1.6.0 (65 atoms): 273 s on 8 vCPUs (AMD EPYC).", "PBEsol single points that steer the search in the DFT code, 2 runs (65 atoms): 9 to 17 s each on one H100.", "search for sites and paths on the learned potential PET-MAD-S v1.6.0, corrected to the DFT points so far, 2 runs (65 atoms): 202 to 204 s each on 8 vCPUs (Intel Xeon).", "PBEsol points that settle a minimum, and its search for lower states, in the DFT code, 2 runs (65 atoms): 34 to 41 s each on one H100.", "PBEsol points that settle a saddle, and its search for lower states, in the DFT code (65 atoms): 41 s on one H100.", "PBEsol single point of a clean slab, with the search for lower states, in the DFT code (64 atoms): 168 s on 16 vCPUs (AMD EPYC).", "PBEsol states of a free atom in the DFT code (1 atoms): 13 s on 8 vCPUs (AMD EPYC).", "PBEsol single points for the adatom's vibrations in the DFT code, 2 runs (65 atoms): 16 to 18 s each on one H100.", "r²SCAN+rVV10 single point of a clean slab, with the search for lower states, in the DFT code (64 atoms): 282 s on 16 vCPUs (AMD EPYC).", "r²SCAN+rVV10 states of a free atom in the DFT code (1 atoms): 44 s on 8 vCPUs (AMD EPYC).", "r²SCAN+rVV10 points that settle a minimum, and its search for lower states, in the DFT code, 2 runs (65 atoms): 37 to 51 s each on one H100.", "r²SCAN+rVV10 points that settle a saddle, and its search for lower states, in the DFT code (65 atoms): 55 s on one H100.", "RPBE relaxation of a bulk metal in the DFT code (1 atoms): 8 s on 8 vCPUs (AMD EPYC).", "RPBE relaxation of a clean slab, 2 runs (64 atoms): 42 to 255 s each on 16 vCPUs (AMD EPYC).", "RPBE single point of a clean slab, with the search for lower states, in the DFT code (64 atoms): 211 s on 16 vCPUs (AMD EPYC).", "RPBE states of a free atom in the DFT code (1 atoms): 14 s on 8 vCPUs (AMD EPYC).", "RPBE points that settle a minimum, and its search for lower states, in the DFT code, 2 runs (65 atoms): 28 to 39 s each on one H100.", "RPBE points that settle a saddle, and its search for lower states, in the DFT code (65 atoms): 33 s on one H100."]}